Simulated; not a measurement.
{"subject": "A step of wet etching: the Si–O bond of Si(OH)₂–O in the ring Si(OH)₂O(SiH₂O)₃, attacked in water by F⁻, with 3 further water molecules", "context": "The cluster is a free molecule that stands for one site of SiO₂, with no lattice to hold it. The etchant is met in ammonium fluoride and buffered HF. Clusters and etchants are crossed systematically, so this needn't be a workable etch, and one step's rate isn't a film's etch rate.", "cluster_smiles": "O[Si:1]1(O)O[SiH2]O[SiH2]O[SiH2][O:2]1", "etchant_smiles": "[F-:3]", "numbered_atoms": "1 is the centre, 2 leaves it, and 3 or an atom like it attacks. Protons on N, O, S and halogens are free to move, so the names are of the starting forms.", "total_charge": -1, "method": {"search": "A learned potential (OrbMol-v2), with a correction for the solvent that we fitted to DFT, searched at random for the complexes, intermediates and saddles, with protons passing directly or by way of the other molecules. It kept only paths on which the named etchant breaks the named bond, though a water may bind the centre too, and which leave the cluster's other bonds whole. So an attack by another of the molecules, on another bond or on a capping group may be faster. Most of that search ran on a quicker network that we taught to copy the potential, which then refined the lowest. All structures are closed shells, so no path by way of radicals, or of the solid's own electrons and holes, was searched.", "structures_and_vibrations": "B3LYP-D4 in PySCF, in a C-PCM continuum of water with SMD's radii (but at least 2 Å for metals), then converged the lowest candidates, followed each saddle downhill to both its ends by relaxations in short steps, and gave the vibrations, by differences of its forces. Its basis is def2-SVP on H to F, and def2-TZVP on heavier atoms without the main groups' f functions, with diffuse functions on N, chalcogens and halogens. Every structure, vibration and energy here is from DFT or beyond. ", "energies": "Final energies are single points by PySCF, in the def2-TZVPD basis with density fitting, in SMD's continuum of water at 25 °C, with SMD18's radii for Br and I and at least 2 Å for each metal. Elements past Kr have def2's scalar-relativistic core potentials, and there is no other relativity, no spin–orbit coupling and no counterpoise correction. The second continuum is C-PCM, with 1.2 times the van der Waals radii (1.32 Å for H, and at least 2.4 Å for metals) and no surface tensions. The values in a vacuum are on the same structures. There most ions with two or more negative charges don't bind their last electrons, which only the basis holds in. CCSD(T) is a composite estimate of its basis limit in a vacuum, with ωB97M-V's solvation energy added: Hartree–Fock in quadruple zeta, MP2's correlation extrapolated from triple and quadruple zeta (both by PySCF), and Psi4's DLPNO-CCSD(T) less its local MP2 in triple zeta, with its normal cut-offs, but for a tight one on pairs and looser ones on triples. The bases are jun-cc-pV(n+d)Z for H, B to F and Al to Cl, cc-pwCVnZ for the d block, and aug-cc-pwCVnZ less its highest diffuse shell for the heavier p block, with core potentials from Cu on. The d block's outer cores and the heavier p block's d shells are correlated, and other cores are frozen. On 14 small reactions of ours, the local approximation was 0.014 eV (0.6% of their mean size) from canonical CCSD(T) on average, and at most 0.04 eV (3%), and bound every complex a little too weakly.", "charges_and_bond_orders": "Charges, Wiberg's bond orders (both in intrinsic atomic orbitals) and frontier levels are ωB97M-V's in SMD. Atoms are numbered by their lines in that point's own structure, and angles are in degrees.", "free_energies": "A free energy adds to each method's energy the zero-point and thermal terms of a rigid rotor and harmonic oscillator, with Grimme's free-rotor entropy for soft modes, at 1 mol/L. Each state is the lowest arrangement that was found for it, with no symmetry number or entropy of conformers, so values are for one bond. Changes of conformer and of hydrogen bonds, the moves of protons away from an intermediate's centre or within the reactants' and products' complexes, and a metal's uptake of water are all taken to be fast.", "barriers_and_rates": "The barrier is the largest rise in free energy along the path, from the separate reactants, their complex, or any intermediate that is reached before that rise's top. B3LYP-D4, with estimated thermal terms, judges which minima off the path are so reached. But where such a minimum seemed deep enough to raise the barrier, and its way in lay within about 30 kJ/mol of that top, ωB97M-V at 25 °C settles it for all methods. Every method's barrier is along the path that is lowest by ωB97M-V, which needn't be its own lowest. Rates are Eyring's, with no tunnelling or recrossing. The continuum is that of pure water at 25 °C at every temperature, which is a rough stand-in for a hot or concentrated bath, and its own entropy is counted in the energy. Bringing molecules together costs a gas's entropy here, so a barrier from the separate reactants probably grows too fast with temperature, by roughly 15 kJ/mol in 100 K, and these rates give no reliable activation energy."}, "known_errors": "These calculations missed their check against measurements, in every method. On 31 measured rates of molecules in water, ωB97M-V's barriers are 13 kJ/mol (17%) off on average, which is over a hundredfold in rate. It orders 49 of 53 clearly different pairs of molecules' rates rightly, but its differences are about as far off as the measured ones are large. Against 19 etch rates of Si, Ge and their compounds, each taken as one site's barrier, it's 27 kJ/mol (30%) off, and orders only 16 of 21 clear pairs rightly, so it doesn't predict selectivities. Its 22 activation energies are 30 kJ/mol (51%) too low on average. No molecule tested an oxidation, fluoride's attack on Si, or any bond of Si or Ge but Si–O, and nothing tested HfO₂, ZrO₂, a low-k film or any III–V compound but AlN. For Si–O bonds, ωB97M-V's barriers are 13 kJ/mol (19%) too high on average for four methylsiloxanes with H₃O⁺ and OH⁻, but 30 (30%) too low against six etch rates of silica. In our own tests, three new searches in place of the one, with an earlier and less thorough way of following them up, moved 102 barriers by 4 kJ/mol (6%) on average, 13 of them by over 10, and by at most 26. Converging and vibrating the structures again in a triple-zeta basis on every atom moved 21 smaller cases' barriers by 1.2 kJ/mol (1.4%) on average, and by at most 4. The forces leave out the grid's response. Adding it, on a finer grid, moved 34 structures' free energies by 0.3 kJ/mol on average (0.4% of a typical barrier), and by at most 3.", "separate_reactants": {"about": "The zero of every level is the cluster alone at 1 mol/L, and the etchant together with its waters at 1 mol/L, each in the continuum.", "cluster": {"centre": "Si2", "centre's_charge": 1.97, "centre's_neighbours": [{"atoms": "Si2–O10", "group": "O(Si), which leaves", "length_ang": 1.622, "bond_order": 0.71, "charge": -1.02, "hydrogen_bonds_accepted": 0}, {"atoms": "Si2–O1", "group": "OH", "length_ang": 1.634, "bond_order": 0.75, "charge": -0.91, "hydrogen_bonds_accepted": 0, "angle_from_the_leaving_atom": 105}, {"atoms": "Si2–O3", "group": "OH", "length_ang": 1.631, "bond_order": 0.76, "charge": -0.91, "hydrogen_bonds_accepted": 0, "angle_from_the_leaving_atom": 111}, {"atoms": "Si2–O4", "group": "O(Si)", "length_ang": 1.618, "bond_order": 0.72, "charge": -1.02, "hydrogen_bonds_accepted": 0, "angle_from_the_leaving_atom": 111}], "highest_filled_eV": -10.744, "lowest_empty_eV": 0.69, "imaginary_modes_counted_as_real_per_cm": ["8i"]}, "etchant_with_its_waters": {"molecules": "F⁻ + 3 H₂O", "highest_filled_eV": -11.043, "imaginary_modes_counted_as_real_per_cm": ["44i"]}}, "mechanism": "associative: the centre takes a new group, and the bond breaks afterwards", "lowest_path_found": [{"point": "the reactants' complex", "molecules": "Si₄H₈O₆ + F⁻ + 3 H₂O", "free_energy_at_25_C_kJ_per_mol": {"ωB97M-V": 16.2, "PBE0-D3(BJ)": 12.5, "r²SCAN-D4": 6.0, "LC-ωPBE-D3(BJ)": 21.1, "ωB97M-V in C-PCM": 9.0}, "energy_without_thermal_terms_by_ωB97M-V_kJ_per_mol": -64.0, "centre": "Si2", "centre's_charge": 1.93, "centre's_neighbours": [{"atoms": "Si2–O10", "group": "O(Si), which leaves", "length_ang": 1.631, "bond_order": 0.71, "charge": -1.02, "hydrogen_bonds_accepted": 0}, {"atoms": "Si2–O1", "group": "OH", "length_ang": 1.618, "bond_order": 0.8, "charge": -0.95, "hydrogen_bonds_accepted": 0, "angle_from_the_leaving_atom": 107}, {"atoms": "Si2–O3", "group": "OH", "length_ang": 1.629, "bond_order": 0.77, "charge": -0.95, "hydrogen_bonds_accepted": 0, "angle_from_the_leaving_atom": 107}, {"atoms": "Si2–O4", "group": "O(Si)", "length_ang": 1.64, "bond_order": 0.69, "charge": -1.02, "hydrogen_bonds_accepted": 0, "angle_from_the_leaving_atom": 109}]}, {"point": "saddle 1", "what": "Between the two ends of its descents, Si2–F11 forms.", "unstable_mode_per_cm": "142i", "that_mode_mostly_changes": ["Si2–F11"], "free_energy_at_25_C_kJ_per_mol": {"ωB97M-V": 27.2, "PBE0-D3(BJ)": 39.5, "r²SCAN-D4": 28.0, "LC-ωPBE-D3(BJ)": 39.6, "ωB97M-V in C-PCM": 27.4}, "energy_without_thermal_terms_by_ωB97M-V_kJ_per_mol": -55.7, "centre": "Si2", "centre's_charge": 1.91, "centre's_neighbours": [{"atoms": "Si2–O10", "group": "O(Si), which leaves", "length_ang": 1.643, "bond_order": 0.7, "charge": -1.01, "hydrogen_bonds_accepted": 0}, {"atoms": "Si2–O1", "group": "OH", "length_ang": 1.677, "bond_order": 0.67, "charge": -0.94, "hydrogen_bonds_accepted": 0, "angle_from_the_leaving_atom": 96}, {"atoms": "Si2–O3", "group": "OH", "length_ang": 1.662, "bond_order": 0.71, "charge": -0.89, "hydrogen_bonds_accepted": 1, "angle_from_the_leaving_atom": 120}, {"atoms": "Si2–O4", "group": "O(Si)", "length_ang": 1.648, "bond_order": 0.69, "charge": -1.01, "hydrogen_bonds_accepted": 0, "angle_from_the_leaving_atom": 117}, {"atoms": "Si2–F11", "group": "F", "length_ang": 2.153, "bond_order": 0.22, "charge": -0.64, "hydrogen_bonds_accepted": 1, "angle_from_the_leaving_atom": 82}]}, {"point": "intermediate 1", "what": "an adduct", "molecules": "Si₄H₈O₆F⁻ + 3 H₂O", "free_energy_at_25_C_kJ_per_mol": {"ωB97M-V": 24.5, "PBE0-D3(BJ)": 32.6, "r²SCAN-D4": 22.7, "LC-ωPBE-D3(BJ)": 34.3, "ωB97M-V in C-PCM": 23.4}, "energy_without_thermal_terms_by_ωB97M-V_kJ_per_mol": -63.9, "centre": "Si2", "centre's_charge": 1.9, "centre's_neighbours": [{"atoms": "Si2–O10", "group": "O(Si), which leaves", "length_ang": 1.677, "bond_order": 0.64, "charge": -1.02, "hydrogen_bonds_accepted": 0}, {"atoms": "Si2–O1", "group": "OH", "length_ang": 1.673, "bond_order": 0.71, "charge": -0.92, "hydrogen_bonds_accepted": 0, "angle_from_the_leaving_atom": 118}, {"atoms": "Si2–O3", "group": "OH", "length_ang": 1.686, "bond_order": 0.68, "charge": -0.88, "hydrogen_bonds_accepted": 1, "angle_from_the_leaving_atom": 120}, {"atoms": "Si2–O4", "group": "O(Si)", "length_ang": 1.727, "bond_order": 0.56, "charge": -1.03, "hydrogen_bonds_accepted": 0, "angle_from_the_leaving_atom": 94}, {"atoms": "Si2–F11", "group": "F", "length_ang": 1.796, "bond_order": 0.43, "charge": -0.64, "hydrogen_bonds_accepted": 1, "angle_from_the_leaving_atom": 87}]}, {"point": "saddle 2", "what": "Between the two ends of its descents, Si2–O10 breaks.", "unstable_mode_per_cm": "190i", "that_mode_mostly_changes": ["Si2–O10"], "free_energy_at_25_C_kJ_per_mol": {"ωB97M-V": 57.9, "PBE0-D3(BJ)": 60.8, "r²SCAN-D4": 49.8, "LC-ωPBE-D3(BJ)": 68.9, "ωB97M-V in C-PCM": 52.7}, "energy_without_thermal_terms_by_ωB97M-V_kJ_per_mol": -26.6, "centre": "Si2", "centre's_charge": 1.94, "centre's_neighbours": [{"atoms": "Si2–O10", "group": "O(Si), which leaves", "length_ang": 2.333, "bond_order": 0.21, "charge": -1.03, "hydrogen_bonds_accepted": 2}, {"atoms": "Si2–O1", "group": "OH", "length_ang": 1.644, "bond_order": 0.75, "charge": -0.9, "hydrogen_bonds_accepted": 0, "angle_from_the_leaving_atom": 80}, {"atoms": "Si2–O3", "group": "OH", "length_ang": 1.631, "bond_order": 0.78, "charge": -0.93, "hydrogen_bonds_accepted": 0, "angle_from_the_leaving_atom": 85}, {"atoms": "Si2–O4", "group": "O(Si)", "length_ang": 1.64, "bond_order": 0.68, "charge": -1.01, "hydrogen_bonds_accepted": 0, "angle_from_the_leaving_atom": 85}, {"atoms": "Si2–F11", "group": "F", "length_ang": 1.652, "bond_order": 0.55, "charge": -0.63, "hydrogen_bonds_accepted": 0, "angle_from_the_leaving_atom": 175}]}, {"point": "the products' complex", "molecules": "Si₄H₈O₆F⁻ + 3 H₂O", "free_energy_at_25_C_kJ_per_mol": {"ωB97M-V": 31.5, "PBE0-D3(BJ)": 26.4, "r²SCAN-D4": 18.3, "LC-ωPBE-D3(BJ)": 38.9, "ωB97M-V in C-PCM": 25.6}, "energy_without_thermal_terms_by_ωB97M-V_kJ_per_mol": -48.4, "centre": "Si2", "centre's_charge": 1.93, "centre's_neighbours": [{"atoms": "Si2–O10", "group": "OH(Si), which leaves", "length_ang": 3.555, "bond_order": 0, "charge": -0.93, "hydrogen_bonds_accepted": 1}, {"atoms": "Si2–O1", "group": "O", "length_ang": 1.576, "bond_order": 0.97, "charge": -1.07, "hydrogen_bonds_accepted": 2}, {"atoms": "Si2–O3", "group": "OH", "length_ang": 1.633, "bond_order": 0.75, "charge": -0.95, "hydrogen_bonds_accepted": 0}, {"atoms": "Si2–O4", "group": "O(Si)", "length_ang": 1.647, "bond_order": 0.67, "charge": -1.03, "hydrogen_bonds_accepted": 0}, {"atoms": "Si2–F11", "group": "F", "length_ang": 1.628, "bond_order": 0.59, "charge": -0.6, "hydrogen_bonds_accepted": 0}]}], "barrier": {"at_25_C_kJ_per_mol": {"ωB97M-V": 57.9, "PBE0-D3(BJ)": 60.8, "r²SCAN-D4": 49.8, "LC-ωPBE-D3(BJ)": 68.9, "ωB97M-V in C-PCM": 52.7}, "range_over_the_methods_kJ_per_mol": 19.1, "that_range_as_percent_of_ωB97M-V's_barrier": 33, "by_ωB97M-V_it_runs": "from the separate reactants to saddle 2", "its_parts_by_ωB97M-V_kJ_per_mol": {"energy_in_a_vacuum": -116.3, "the_continuum": 89.7, "zero_point_energy": 17.5, "thermal_enthalpy": -6.9, "minus_T_times_entropy": 73.9}, "the_same_rise_by_the_structures'_B3LYP-D4_kJ_per_mol": 71.5}, "rates": [{"celsius": 25, "barrier_by_ωB97M-V_kJ_per_mol": 57.9, "log10_of_the_rate_per_second_with_1_mol_per_L_of_etchant": {"ωB97M-V": 2.7, "PBE0-D3(BJ)": 2.1, "r²SCAN-D4": 4.1, "LC-ωPBE-D3(BJ)": 0.7, "ωB97M-V in C-PCM": 3.6}, "log10_of_the_dilute_rate_constant_from_the_separate_reactants_by_ωB97M-V_L_per_mol_s": 2.7}, {"celsius": 80, "barrier_by_ωB97M-V_kJ_per_mol": 70.8, "log10_of_the_rate_per_second_with_1_mol_per_L_of_etchant": {"ωB97M-V": 2.4, "PBE0-D3(BJ)": 2.0, "r²SCAN-D4": 3.6, "LC-ωPBE-D3(BJ)": 0.8, "ωB97M-V in C-PCM": 3.2}}], "net_reaction": {"about": "That bond's reaction with the neutral reagent, between separate molecules in the continuum with no explicit water, each at 1 mol/L but for water, which is pure. Against eight measured equilibria, ωB97M-V's net reactions are 28 kJ/mol (109%) too favourable for the four in which HF replaces a borate's OH, and 6 (47%) off on average for the rest. Against the NBS tables (Wagman et al., J. Phys. Chem. Ref. Data 11, Suppl. 2, 1982), ωB97M-V in SMD hydrates a lone HF 14 kJ/mol (43%) too weakly, and a water 4 kJ/mol (16%) too strongly, which by itself makes the side with HF too high.", "smiles": "F + O[Si]1(O)O[SiH2]O[SiH2]O[SiH2]O1 >> O[SiH2]O[SiH2]O[SiH2]O[Si](O)(O)F", "free_energy_at_25_C_kJ_per_mol": {"ωB97M-V": -5.7, "PBE0-D3(BJ)": -5.5, "r²SCAN-D4": -10.5, "LC-ωPBE-D3(BJ)": -3.1, "CCSD(T)": -1.9, "ωB97M-V in C-PCM": -3.5}, "energy_without_thermal_terms_by_ωB97M-V_kJ_per_mol": -48.8}, "starts_in_the_search": 9627, "series": ["Si(OH)₂ in a ring of O and SiH₂, in which what changes is the ring's size", "Si(OH)₂–O in the ring Si(OH)₂O(SiH₂O)₃ with each etchant"], "structures_ang": {"the separate cluster": ["O -2.211 0.746 1.467", "Si -0.635 1.121 1.252", "O -0.137 2.342 2.213", "O -0.339 1.629 -0.256", "Si 0.154 1.433 -1.803", "O 0.907 -0.010 -1.973", "Si 0.904 -1.643 -1.851", "O 0.409 -2.089 -0.355", "Si 0.445 -1.830 1.262", "O 0.181 -0.243 1.573", "H -2.886 1.430 1.338", "H -0.275 2.275 3.170", "H -1.032 1.480 -2.681", "H 1.126 2.494 -2.123", "H -0.047 -2.215 -2.824", "H 2.286 -2.110 -2.078", "H 1.777 -2.171 1.799", "H -0.627 -2.641 1.869"], "the reactants' complex": ["O -0.929 -0.419 -2.051", "Si -0.888 0.277 -0.592", "O -1.421 -0.659 0.631", "O 0.642 0.772 -0.272", "Si 1.727 1.099 0.906", "O 1.367 2.551 1.586", "Si 0.331 3.810 1.703", "O -1.171 3.358 1.231", "Si -2.256 3.001 0.057", "O -1.867 1.579 -0.653", "F 0.692 -2.298 -2.433", "O 0.012 -2.869 1.039", "O -0.717 -4.178 -1.303", "O 2.286 -2.118 -0.370", "H -0.274 -1.174 -2.234", "H -0.904 -1.493 0.830", "H 1.669 0.073 1.965", "H 3.065 1.195 0.295", "H 0.260 4.220 3.118", "H 0.804 4.907 0.833", "H -2.233 4.057 -0.976", "H -3.582 2.880 0.690", "H -0.340 -3.434 0.311", "H 0.897 -2.601 0.693", "H -0.205 -3.482 -1.803", "H -1.643 -4.040 -1.552", "H 1.740 -2.180 -1.203", "H 2.939 -2.830 -0.446"], "saddle 1": ["O 2.197 0.095 2.728", "Si 0.900 0.060 1.666", "O 0.809 -1.586 1.454", "O -0.277 0.767 2.578", "Si -1.843 1.189 2.331", "O -2.018 2.305 1.136", "Si -1.782 2.502 -0.475", "O -0.189 2.548 -0.865", "Si 1.144 1.590 -0.955", "O 1.591 0.996 0.505", "F -0.702 -0.016 0.230", "O 2.714 -2.471 -0.513", "O -1.375 -1.487 -1.806", "O 1.008 -2.464 -2.730", "H 2.076 -0.406 3.546", "H 0.043 -1.845 0.918", "H -2.268 1.870 3.573", "H -2.703 0.015 2.086", "H -2.315 3.841 -0.800", "H -2.492 1.468 -1.252", "H 2.247 2.478 -1.380", "H 0.948 0.519 -1.949", "H 2.131 -2.202 0.224", "H 2.120 -2.476 -1.297", "H -1.790 -0.894 -2.450", "H -1.138 -0.904 -1.037", "H 0.833 -3.367 -3.037", "H 0.129 -2.123 -2.426"], "intermediate 1": ["O -0.489 3.422 -0.485", "Si -0.376 1.834 0.027", "O -1.738 0.953 0.488", "O -0.487 1.255 -1.597", "Si -1.221 0.206 -2.573", "O -0.546 -1.297 -2.440", "Si 0.724 -2.148 -1.869", "O 1.541 -1.273 -0.734", "Si 2.184 0.243 -0.548", "O 1.153 1.191 0.271", "F -0.287 2.425 1.720", "O 0.547 -2.011 1.949", "O 0.579 0.403 3.335", "O -1.983 -1.826 0.725", "H -0.445 4.057 0.243", "H -2.001 1.121 1.404", "H -2.663 0.052 -2.276", "H -1.030 0.644 -3.975", "H 0.243 -3.377 -1.213", "H 1.640 -2.451 -2.990", "H 3.400 0.091 0.274", "H 2.507 0.783 -1.887", "H 1.010 -1.837 1.110", "H 0.562 -1.150 2.431", "H 0.273 1.158 2.785", "H -0.019 0.389 4.097", "H -1.943 -0.863 0.542", "H -1.133 -1.994 1.188"], "saddle 2": ["O 0.325 -2.921 -0.430", "Si -0.592 -1.743 -1.118", "O 0.023 -0.656 -2.167", "O -1.956 -1.309 -0.318", "Si -3.254 -0.320 -0.384", "O -2.855 1.172 0.168", "Si -2.129 1.963 1.413", "O -1.069 0.985 2.172", "Si -0.007 -0.283 2.020", "O 0.507 -0.485 0.510", "F -1.264 -2.738 -2.253", "O 3.637 1.521 -1.297", "O 0.849 1.688 -1.016", "O 3.130 -0.794 0.054", "H 0.879 -2.586 0.291", "H 0.359 0.209 -1.832", "H -3.716 -0.158 -1.777", "H -4.299 -0.903 0.482", "H -3.161 2.369 2.390", "H -1.439 3.140 0.848", "H 1.117 0.046 2.936", "H -0.713 -1.483 2.543", "H 3.552 0.666 -0.801", "H 4.141 2.104 -0.709", "H 0.767 1.017 -0.289", "H 1.819 1.768 -1.157", "H 3.198 -1.576 -0.515", "H 2.152 -0.693 0.236"], "the products' complex": ["O -1.571 -0.411 -1.179", "Si -1.333 1.122 -0.901", "O 0.180 1.688 -1.143", "O -1.799 1.569 0.614", "Si -1.386 2.538 1.863", "O 0.104 2.148 2.426", "Si 1.406 1.161 2.308", "O 0.943 -0.335 1.840", "Si -0.161 -1.555 1.932", "O -0.560 -2.079 0.439", "F -2.264 2.044 -1.867", "O 1.311 -2.500 -1.605", "O 2.275 0.046 -1.422", "O -0.631 -1.594 -3.355", "H -1.010 -1.406 -0.210", "H 0.936 1.050 -1.259", "H -1.352 3.952 1.430", "H -2.369 2.326 2.943", "H 2.029 1.095 3.646", "H 2.347 1.687 1.303", "H 0.454 -2.693 2.645", "H -1.346 -1.038 2.658", "H 0.745 -2.489 -0.802", "H 0.668 -2.302 -2.326", "H 1.980 -0.900 -1.498", "H 2.748 0.228 -2.248", "H -1.299 -2.224 -3.663", "H -1.047 -1.128 -2.570"]}, "run_times": ["search by a learned potential (OrbMol-v2) plus a model of solvation (28 atoms): 718 s on 32 vCPUs (Intel Xeon).", "convergence of saddles, with the descents to their ends, by B3LYP-D4 in C-PCM water, in PySCF, 2 runs (28 atoms): 731 to 956 s each on 16 vCPUs (AMD EPYC).", "relaxation of the lowest candidates by B3LYP-D4 in C-PCM water, in PySCF, 3 runs (28 atoms): 417 to 560 s each on 16 vCPUs (AMD EPYC).", "vibrations by B3LYP-D4 in C-PCM water, in PySCF, 5 runs (28 atoms): 803 to 1,101 s each on 32 vCPUs (AMD EPYC).", "search by a learned potential (OrbMol-v2) plus a model of solvation, 3 runs (10 to 20 atoms): 170 to 340 s each on 16 vCPUs (AMD EPYC, Intel Xeon).", "relaxation of the lowest candidates by B3LYP-D4 in C-PCM water, in PySCF, 2 runs (18 to 20 atoms): 297 to 342 s each on 8 vCPUs (AMD EPYC).", "vibrations by B3LYP-D4 in C-PCM water, in PySCF, 2 runs (18 to 20 atoms): 242 to 442 s each on 16 vCPUs (AMD EPYC).", "relaxation of the lowest candidates by B3LYP-D4 in C-PCM water, in PySCF, 2 runs (2 to 10 atoms): 12 to 149 s each on 4 vCPUs (AMD EPYC, Intel Xeon).", "vibrations by B3LYP-D4 in C-PCM water, in PySCF, 2 runs (2 to 10 atoms): 7 to 75 s each on 4 vCPUs (AMD EPYC, Intel Xeon).", "search by a learned potential (OrbMol-v2) plus a model of solvation (2 atoms): 11 s on 4 vCPUs (AMD EPYC).", "def2-TZVPD single points in PySCF, in four functionals in SMD water, and in ωB97M-V also in C-PCM and a vacuum, 5 runs (28 atoms): 691 to 1,090 s each on 8 vCPUs (AMD EPYC, Intel Xeon).", "def2-TZVPD single points in PySCF, in four functionals in SMD water, and in ωB97M-V also in C-PCM and a vacuum, 4 runs (2 to 20 atoms): 11 to 614 s each on 4 vCPUs (AMD EPYC, Intel Xeon)."]}